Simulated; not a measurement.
{"formula": "C14H10O2N4", "space_group": "P-1", "property": "spin–orbit splittings at the band edges", "method": {"name": "r²SCAN with spin–orbit coupling", "program": "dft", "known_error": "In our tests on 11 semiconductors with no atom heavier than tellurium, r²SCAN's split-off energies were typically 5% under the measured ones (in Carrier and Wei, arXiv:cond-mat/0403409), while its gaps are usually too narrow, and its spin splittings have had only one test against measurement (Sakano et al., arXiv:1205.3005)."}, "notes": ["The bands, and so the gap, were made self-consistent with spin–orbit coupling, with no atom moved.", "The crystal has an inversion, which with time reversal keeps every level twofold, so no band's spins are split.", "Coordinates of k are in the reciprocal axes of the conventional cell.", "The remaining notes are on the crystal's structure and ground state.", "In a crystal of molecules, the gap in r²SCAN+rVV10 was typically 35 to 45% narrower than by G₀W₀ in our tests."], "values": {"r²SCAN_gap_without_the_coupling_eV": 3.07, "r²SCAN_gap_with_the_coupling_eV": 3.07, "valence_top_at": "zone-boundary point k = (0, 0, 0.5)", "conduction_bottom_at": "zone-boundary point k = (0.5, 0, 0)", "valence_spin_splitting_meV": 0, "valence_spin_splitting_coefficient_α_eV_Å": 0, "conduction_spin_splitting_meV": 0, "conduction_spin_splitting_coefficient_α_eV_Å": 0}, "structure": {"cell": {"a": 5.83, "b": 6.36, "c": 8.048, "alpha": 72.55, "beta": 88.55, "gamma": 81.89}, "sites": [["C", "2i", 0.0614, 0.2765, 0.0959], ["C", "2i", 0.136, 0.6593, 0.0102], ["C", "2i", 0.1946, 0.4373, 0.1044], ["C", "2i", 0.1916, 0.2416, 0.6277], ["C", "2i", 0.3897, 0.309, 0.377], ["C", "2i", 0.398, 0.1864, 0.7218], ["C", "2i", 0.3987, 0.7484, 0.5298], ["H", "2i", 0.0249, 0.2395, 0.6907], ["H", "2i", 0.1127, 0.1048, 0.1729], ["H", "2i", 0.2455, 0.7792, 0.02], ["H", "2i", 0.2342, 0.7406, 0.5964], ["H", "2i", 0.3994, 0.1408, 0.863], ["O", "2i", 0.401, 0.3768, 0.2012], ["N", "2i", 0.1874, 0.3031, 0.4534], ["N", "2i", 0.3968, 0.809, 0.3574]], "relaxed_in": "r²SCAN+rVV10", "starting_structure": "a measured one from the Crystallography Open Database"}, "ground_state": {"method": "r²SCAN+rVV10", "program": "dft", "energy_above_hull_meV_per_atom": 297, "magnetic_order": "none"}, "notes_on_the_results": {"notes": ["Without the coupling, neither edge is a threefold level that lies clear of the other bands, so no split-off energy is given.", "The remaining notes are on the crystal's structure and ground state.", "Its volume ends 7% smaller than in the measured structure from which it began. The calculation leaves out thermal and zero-point expansion."]}, "run_times": {"this_property": ["r²SCAN single point, 2 runs (30 atoms): 5 s (45 k-points) and 10 s (144 k-points) on 16 vCPUs (AMD EPYC).", "r²SCAN single point with band energies, 2 runs (30 atoms, 45 k-points): 6 s (bands at 22 k-points) and 10 s (bands at 144 k-points) on 16 vCPUs (AMD EPYC).", "r²SCAN+SOC single point with band energies (30 atoms, 45 k-points, with a search for the band edges over many further k-points): 14 s on 16 vCPUs (AMD EPYC).", "Together these used 12 vCPU-minutes."]}}